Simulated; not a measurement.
{"formula": "CuPtTeO6", "space_group": "C2/c", "property": "lattice thermal conductivity", "of": {"temperature_K": 300}, "method": {"name": "the phonons' Boltzmann equation with three-phonon, four-phonon and isotope scattering but none by spins, and wave-like tunnelling between branches, on forces from r²SCAN", "program": "The DFT code, phono3py 4.13 and FourPhonon 1.3, with our own scripts for the force constants", "known_error": "In our test of r²SCAN near 300 K on 44 crystals that are bonded in three dimensions, it lay typically 13% above single crystals' measured values and 50% above polycrystals', and one in ten was off by a factor of 2. None of those was a metal or a magnet, or held hydrogen."}, "notes": ["The conductivity is a mean over directions, for the perfect lattice as it is at 0 K, whether or not that survives to this temperature.", "The force constants were fitted to the forces in 20 randomly displaced supercells, with Born charges found by perturbation theory with PBEsol+U, on the crystal as relaxed in that, with a U of 7 eV on Cu.", "The forces are those of the antiferromagnetic state that was calculated, at 0 K. Heat that the spins carry is left out, and so is their scattering of phonons. That scattering would lower the lattice's part, above all where the spins are disordered. In our test at 300 K, MnF₂, MnO and MnTe, and NiO and Fe₂O₃ with a U, came out at 0.7 to 1.4 times their measured conductivities, but Cr₂O₃ at 3.4 times.", "The strongest bonds set the cubic forces' share, which says little of a loosely held atom.", "The carriers' medians are weighted by the heat that each mode carries, and that of the free path needn't be the product of the other two. These medians follow whichever modes still carry the heat, so more scattering can raise them.", "The carriers' speed along a direction is only its part that way, and the figures that name no direction are of the mean.", "Branches are counted from the lowest at each wavevector.", "The phonons' mesh has 350 wavevectors, and a listed mode's share of the heat is that of all its equivalent wavevectors together. The modes nearest Γ also stand for the longer waves that the mesh misses, so their shares, and those of the lowest frequencies, depend on the mesh.", "Tunnelling between branches is in the conductivity, and is left out of the shares of the heat and of the medians.", "The crystal is taken as perfectly ordered, and any mixing of its elements on one kind of site, as in a solid solution, would usually lower the conductivity, and greatly if their masses differ widely.", "The heat capacity and the diffusivity too are the vibrations' alone.", "Wavevectors q are in the reciprocal axes of the conventional cell.", "The values leave out spin–orbit coupling.", "The remaining notes are on the crystal's structure and ground state.", "r²SCAN binds monovalent Cu in oxides too weakly against divalent Cu and the metal, by about 0.1 eV for each Cu atom in our test against measurement. So it makes Cu₂O unstable against CuO and Cu, though the real one is stable.", "r²SCAN can choose the wrong magnetic order, or give one to a crystal that really has none."], "caution": "The crystal's structure or ground state is in some doubt; see the notes after the results.", "values": {"conductivity_W_per_m_K": 11, "conductivity_by_axis_W_per_m_K": {"a": 12, "b": 14, "c": 5.1}, "principal_conductivities_W_per_m_K": [4.9, 13, 14], "isotopically_pure_conductivity_W_per_m_K": 11, "conductivity_in_100_nm_grains_W_per_m_K": 6.8, "conductivity_by_axis_within_one_100_nm_grain_W_per_m_K": {"a": 8.0, "b": 8.6, "c": 3.5}, "frequency_below_which_heat_is_carried_in_100_nm_grains_cm-1": {"50%": 83, "90%": 227}, "percent_of_heat_by_the_lowest_three_branches_in_100_nm_grains": 48, "lattice_thermal_diffusivity_mm2_per_s": 4.0, "isochoric_heat_capacity_MJ_per_m3_K": 2.68, "heat_carriers": {"median_free_path_nm": 45, "median_speed_km_per_s": 2.9, "median_lifetime_ps": 14, "percent_of_heat_capacity_that_carries_half_the_heat": 1.4}, "heat_carriers_along_the_best_direction": {"median_speed_km_per_s": 2.3, "median_lifetime_ps": 14, "percent_of_heat_capacity_that_carries_half_the_heat": 0.79}, "heat_carriers_along_the_worst_direction": {"median_speed_km_per_s": 1.4, "median_lifetime_ps": 15, "percent_of_heat_capacity_that_carries_half_the_heat": 0.76}, "frequency_below_which_heat_is_carried_cm-1": {"50%": 70, "90%": 168}, "percent_of_heat_by_frequency_cm-1": {"0 to 25": 5, "25 to 50": 26, "50 to 75": 26, "75 to 100": 18, "100 to 125": 7, "125 to 150": 7, "150 to 175": 2, "175 to 200": 1, "200 to 225": 1, "225 to 250": 2, "over 250": 4}, "percent_of_heat_by_branch": {"1": 15, "2": 27, "3": 16, "4": 9, "5": 10, "6": 2, "7 to 54": 20}, "modes_that_carry_the_most_heat": [{"branch": 2, "at": "q = (1/7, 1/5, 0)", "equivalent_wavevectors": 4, "frequency_cm-1": 42, "speed_km_per_s": 3.4, "lifetime_ps": 83, "percent_of_heat": 3.7}, {"branch": 2, "at": "q = (0, 1/5, 0)", "equivalent_wavevectors": 2, "frequency_cm-1": 24, "speed_km_per_s": 3.1, "lifetime_ps": 190, "percent_of_heat": 3.5}, {"branch": 3, "at": "q = (0, 1/5, 0)", "equivalent_wavevectors": 2, "frequency_cm-1": 49, "speed_km_per_s": 6.3, "lifetime_ps": 42, "percent_of_heat": 3.2}, {"branch": 2, "at": "q = (1/7, 0, 0)", "equivalent_wavevectors": 2, "frequency_cm-1": 28, "speed_km_per_s": 3.2, "lifetime_ps": 88, "percent_of_heat": 2.1}, {"branch": 2, "at": "q = (0, 1/5, 1/5)", "equivalent_wavevectors": 4, "frequency_cm-1": 35, "speed_km_per_s": 3.8, "lifetime_ps": 43, "percent_of_heat": 2.1}, {"branch": 1, "at": "q = (0, 1/5, 1/5)", "equivalent_wavevectors": 4, "frequency_cm-1": 28, "speed_km_per_s": 2.9, "lifetime_ps": 66, "percent_of_heat": 1.9}, {"branch": 4, "at": "q = (1/7, 1/5, 0)", "equivalent_wavevectors": 4, "frequency_cm-1": 70, "speed_km_per_s": 5.5, "lifetime_ps": 14, "percent_of_heat": 1.6}, {"branch": 3, "at": "q = (1/7, 0, −1/5)", "equivalent_wavevectors": 2, "frequency_cm-1": 50, "speed_km_per_s": 5.2, "lifetime_ps": 28, "percent_of_heat": 1.5}], "heat_capacity_weighted_anharmonic_linewidth_percent_of_frequency": 0.9, "cubic_forces_at_classical_thermal_displacements_percent_of_harmonic": 13, "four_phonon_percent_of_heat_carrying_phonons_scattering": 11, "tunnelling_percent_of_conductivity": 2}, "structure": {"cell": {"a": 5.277, "b": 8.661, "c": 8.958, "beta": 96.06}, "sites": [["Cu", "4a", 0, 0, 0], ["Pt", "4e", 0, 0.3263, 0.25], ["Te", "4e", 0, 0.6626, 0.25], ["O", "8f", 0.1304, 0.4989, 0.1344], ["O", "8f", 0.1551, 0.1797, 0.6322], ["O", "8f", 0.1687, 0.1675, 0.1272]], "relaxed_in": "r²SCAN", "starting_structure": "a calculated one from the Alexandria database"}, "ground_state": {"method": "r²SCAN", "program": "dft", "energy_above_hull_meV_per_atom": 22, "magnetic_order": "antiferromagnetic"}, "notes_on_the_results": {"notes": ["The direction of the lowest principal value lies 10° from c.", "The conductivity would be 15% higher without four-phonon scattering, and 2% lower in the relaxation-time approximation.", "Our own correction for the longest sound waves, which phono3py's mesh samples poorly, gives 12% of the conductivity.", "The grains' walls are taken to scatter every phonon. The conductivity in grains includes 0.26 W/(m K) of tunnelling, which was calculated again with the walls' scattering added to the modes' widths. The values by axis within one grain include tunnelling.", "By the fitted force constants, the lowest optical mode at Γ is 54 cm⁻¹, moving the atoms mostly along b, with 50% of its kinetic energy on Pt, 29% on Te and 22% on O; and the lowest mode of the waves that double the cell, at q = (0, 0, 1/2), is 29 cm⁻¹, moving the atoms mostly along b, with 43% of its kinetic energy on Pt, 28% on Te and 21% on O. Under 40 cm⁻¹ the fit can be off by tens of cm⁻¹, and can hide a weak instability. A mode can be low because its atoms are heavy, so these shares needn't show which atom is held most loosely.", "A separate calculation of its harmonic spectrum, by frozen waves, found no imaginary mode at its own wavevectors.", "The remaining notes are on the crystal's structure and ground state.", "The crystal's relaxation began in space group P-31c with 18 atoms in the primitive cell, and didn't keep that symmetry.", "Against the structure on which the magnetic orders were first compared, the lowest one's relaxation strains the crystal by up to 7.3% and shifts atoms by up to 0.12 Å.", "Without a U, the gap in r²SCAN of a compound with moments on an open d shell can be several times too narrow."]}, "run_times": {"this_property": ["Drawing of randomly displaced supercells: 6 s on 4 vCPUs (AMD EPYC).", "r²SCAN single point, 23 runs (spin-polarised): from 68 s (216 atoms, 2 k-points) to 14 min (360 atoms, 2×2×2 k-mesh) on 16 vCPUs (AMD EPYC), summing to 1.7 h.", "r²SCAN single point (360 atoms, 2×2×2 k-mesh, spin-polarised): 12 min on 32 vCPUs (Intel Xeon).", "PBEsol+U single point, 4 runs (spin-polarised): from 18 s (18 atoms, 196 k-points) to 2.6 min (72 atoms, 64 k-points) on 16 vCPUs (AMD EPYC), summing to 4.2 min.", "PBEsol+U search for the lowest filling of the orbitals (72 atoms, 6 k-points, spin-polarised, light settings): 3.4 min on 16 vCPUs (AMD EPYC).", "PBEsol+U relaxation, 2 runs (72 atoms, spin-polarised): 2.1 min (60 k-points, 2 steps) and 3.2 min (30 k-points, 9 steps) on 16 vCPUs (AMD EPYC).", "PBEsol+U single point with band energies, 3 runs (18 atoms, 196 k-points, spin-polarised): from 22 s (bands at 30 k-points) to 66 s (bands at 308 k-points) on 16 vCPUs (AMD EPYC), summing to 1.9 min.", "PBEsol+U DFPT permittivity and Born charges with their ground state (18 atoms, 196 k-points, further k-points of its own for the field's response, spin-polarised): 3.7 min on 16 vCPUs (AMD EPYC).", "phono3py and FourPhonon, phonon Boltzmann transport with three-phonon scattering and randomly sampled four-phonon processes, after a fit of force constants to given forces (18 atoms, 350 three-phonon q-points): 4.2 min on 16 vCPUs (Intel Xeon).", "Together these used 41 vCPU-hours."]}}